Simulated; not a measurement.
{"formula": "Zr4RuRh3", "space_group": "P4/mmm", "property": "relaxed structure and formation energy", "method": {"name": "r²SCAN", "program": "dft", "known_error": "On alloys and other crystals with few anions or none in our tests, it missed measured formation enthalpies by 0.05 eV per atom and volumes by 1.5% on average. Its competing phases and elements may have used any of our builds. Put on one zero, their energies agreed within 0.13 meV per atom in nine of ten, but about one magnetic run in fifty ended in another state."}, "notes": ["The hull is built from a list of measured and predicted phases of these elements, in the same method. Most of those were relaxed by a learned potential and then loosely by DFT, which in a few left the potential's cell as it was.", "In our tests the cohesive energies of 22 transition metals missed by 0.4 eV per atom on average, and a compound carries its elements' errors in proportion.", "The states at the Fermi level are averaged over about 0.1 eV.", "A label such as Zr1 counts that element's sites, in the structure's order.", "The formation energy is relative to ω-Zr (lower in r²SCAN than its usual form), hcp Ru and fcc Rh.", "Our list of phases has no other structure of this formula, so none was compared."], "structure": {"cell": {"a": 3.274, "c": 13.103}, "sites": [["Zr", "2g", 0, 0, 0.1242], ["Zr", "2g", 0, 0, 0.375], ["Ru", "1c", 0.5, 0.5, 0], ["Rh", "1d", 0.5, 0.5, 0.5], ["Rh", "2h", 0.5, 0.5, 0.2489]], "relaxed_in": "r²SCAN", "before_relaxation": {"source": "a guess, made by putting other elements into a known structure and scaling its cell", "space_group": "P4/mmm", "cell": {"a": 3.19, "c": 14.103}, "sites": [["Zr", "2g", 0, 0, 0.1116], ["Zr", "2g", 0, 0, 0.369], ["Ru", "1c", 0.5, 0.5, 0], ["Rh", "1d", 0.5, 0.5, 0.5], ["Rh", "2h", 0.5, 0.5, 0.2384]]}}, "values": {"formation_energy_eV_per_atom": -0.774, "energy_above_hull_meV_per_atom": 59, "cohesive_energy_eV_per_atom": 6.45, "band_gap_eV": 0.0, "states_at_fermi_level_per_eV_per_atom": 0.83, "unenhanced_sommerfeld_coefficient_mJ_per_K2_per_mol_of_atoms": 1.96, "density_g_per_cm3": 9.16, "volume_Å3_per_atom": 17.56, "magnetic_order": "none", "dimensions_of_bonding": 3, "is_polar": false, "nearest_neighbours_Å": {"Zr–Rh": 2.83, "Zr–Ru": 2.83}, "neighbours": {"Zr1": "4 Ru at 2.83 Å, 4 Rh at 2.83 Å and 6 Zr (1 at 3.25, 4 at 3.27 and 1 at 3.29 Å)", "Zr2": "8 Rh at 2.84 Å and 6 Zr (4 at 3.27, 1 at 3.28 and 1 at 3.29 Å)", "Ru": "8 Zr at 2.83 Å, 2 Rh at 3.26 Å and 4 Ru at 3.27 Å", "Rh1": "8 Zr at 2.84 Å and 6 Rh (4 at 3.27 and 2 at 3.29 Å)", "Rh2": "8 Zr (4 at 2.83 and 4 at 2.84 Å), 1 Ru at 3.26 Å and 5 Rh (4 at 3.27 and 1 at 3.29 Å)"}, "lowest_mixture_of_other_formulas": [{"formula": "ZrRh", "space_group": "Pnma", "share_of_atoms": 0.75, "formation_energy_eV_per_atom": -0.871, "structure_is_from": "the Materials Project"}, {"formula": "ZrRu", "space_group": "Pm-3m", "share_of_atoms": 0.25, "formation_energy_eV_per_atom": -0.72, "structure_is_from": "the Materials Project"}], "energy_above_that_mixture_meV_per_atom": 59}, "notes_on_the_results": {"notes": ["DFT reaches this structure both by itself and after a learned potential has taken the relaxation's first steps. No distortion of lower symmetry was looked for, except any that an order of spins or orbitals brings, so the crystal may be unstable against one.", "No lower state came from starting with parallel or opposed spins. The first, coarse run had moments, which died in the relaxation."]}, "run_times": {"relaxation_and_ground_state": ["The learned potential PET-MAD, first guess at the structure, which DFT may not use (8 atoms): 12 s on 4 vCPUs (AMD EPYC).", "r²SCAN single point, 20 runs: from 9 s (8 atoms, 256 k-points, light settings) to 36 s (16 atoms, 128 k-points, spin-polarised, light settings) on 4 vCPUs (AMD EPYC), summing to 6.0 min.", "r²SCAN single point (16 atoms, 128 k-points, spin-polarised, light settings): 15 s on 16 vCPUs (AMD EPYC).", "r²SCAN relaxation, 3 runs (8 atoms): from 11 s (676 k-points, 5 steps) to 34 s (256 k-points, spin-polarised, 6 steps) on 16 vCPUs, summing to 60 s.", "r²SCAN relaxation, 2 runs (8 atoms, 98 k-points): 8 s (2 steps) and 17 s (7 steps) on 4 vCPUs (AMD EPYC).", "r²SCAN single point with band energies (8 atoms, 288 k-points, bands at 169 k-points): 23 s on 4 vCPUs (AMD EPYC).", "Together these used 48 vCPU-minutes."]}}